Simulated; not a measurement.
{"formula": "ScZrRu", "space_group": "Ima2", "property": "electric field gradients and quadrupole couplings", "method": {"name": "r²SCAN", "program": "dft", "known_error": "In our tests on 74 crystals, 83 quadrupole couplings of various elements lay typically 10% from the measured ones, and within 25% four times in five, though small ones can be far off."}, "notes": ["The gradients are for atoms at rest. Vzz is the tensor's principal value of largest size. A coupling is the size of eQVzz/h, for the isotope's tabulated quadrupole moment Q (Stone, IAEA, INDC(NDS)-0833, 2021)."], "caution": "Some of these results are doubtful; see the notes after them.", "values": {"sites": {"Sc": {"Vzz_1e21_V_per_m2": 3.61, "asymmetry": 1.0, "isotope": "45Sc", "quadrupole_coupling_size_MHz": 19.2, "highest_NQR_line_MHz": 3.67}, "Zr": {"Vzz_1e21_V_per_m2": -8.47, "asymmetry": 0.91, "isotope": "91Zr", "quadrupole_coupling_size_MHz": 36.1, "highest_NQR_line_MHz": 9.67}, "Ru": {"Vzz_1e21_V_per_m2": -16.4, "asymmetry": 0.04, "isotope": "101Ru", "quadrupole_coupling_size_MHz": 182, "highest_NQR_line_MHz": 54.7}}}, "structure": {"cell": {"a": 5.97, "b": 6.371, "c": 6.305}, "sites": [["Sc", "4b", 0.25, 0.1745, 0], ["Zr", "4b", 0.25, 0.6848, 0.1451], ["Ru", "4a", 0, 0, 0.338]], "relaxed_in": "r²SCAN", "starting_structure": "a calculated one from the Alexandria database"}, "ground_state": {"method": "r²SCAN", "program": "dft", "energy_above_hull_meV_per_atom": 97, "magnetic_order": "none"}, "notes_on_the_results": {"notes": ["At Zr and Ru, a coarser mesh of k-points may change the gradient by up to a quarter, or by 0.04 × 10²¹ V/m² where it is small.", "Where the asymmetry is near 1, Vzz's sign and axis say little."]}, "run_times": {"this_property": ["r²SCAN single point with electric field gradients, 2 runs (6 atoms): 16 s (12×12×12 k-mesh) and 34 s (15×15×15 k-mesh) on 16 vCPUs (Intel Xeon)."]}}